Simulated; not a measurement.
{"formula": "AgBiCoF6", "space_group": "P-31c", "property": "electric field gradients and quadrupole couplings", "method": {"name": "r²SCAN+U (U = 2.3 eV on Co)", "program": "dft", "known_error": "In our tests on 74 crystals, none a known magnet or with a U, 83 quadrupole couplings lay typically 10% from the measured ones, but small ones can be far off, and in four salts with nearly degenerate d orbitals Fe's Mössbauer splittings were mostly 1.6 to 3 times too large."}, "notes": ["The gradients are for atoms at rest. Vzz is the tensor's principal value of largest size. A coupling is the size of eQVzz/h, for the isotope's tabulated quadrupole moment Q (Stone, IAEA, INDC(NDS)-0833, 2021, and for Bi arXiv:2503.19488). The gradients are calculated with harder PAW data than usual, which can change the gradients at elements other than Bi by about a tenth.", "Spin–orbit coupling is left out, which can move the gradients at and beside Bi. In our tests it moved some heavy elements' by next to nothing, and Bi's in Bi₂Se₃ by over half.", "The gradients are those of the magnetic state, whose order, uneven filling of the orbitals or slight distortion can give a site a gradient or an asymmetry that the structure's symmetry forbids. Where it makes a site's atoms differ, the largest is given. An NQR line leaves out the hyperfine field of that order, which would split it.", "The remaining notes are on the crystal's structure and ground state.", "In our tests on five chlorides and bromides, the gap in r²SCAN with a U was up to 1.5 eV too narrow. We have tested no fluoride, whose gap may be several eV too narrow.", "With spin–orbit coupling a gap in r²SCAN+U is usually too narrow, so it needn't be nearer the real one than the gap without.", "r²SCAN+U can choose the wrong magnetic order, or give one to a crystal that really has none."], "caution": "The crystal's structure or ground state is in some doubt; see the notes after the results.", "structure": {"cell": {"a": 5.863, "c": 9.275}, "sites": [["Ag", "2b", 0, 0, 0], ["Bi", "2c", "1/3", "2/3", 0.25], ["Co", "2d", "2/3", "1/3", 0.25], ["F", "12i", 0.029, 0.376, 0.6341]], "relaxed_in": "r²SCAN+U (U = 2.3 eV on Co)", "starting_structure": "a calculated one from the Alexandria database"}, "values": {"sites": {"Ag": {"Vzz_1e21_V_per_m2": 3.09, "asymmetry": 0.0}, "Bi": {"Vzz_1e21_V_per_m2": 20.5, "asymmetry": 0.0, "Vzz_axis": "along c", "isotope": "209Bi", "quadrupole_coupling_size_MHz": 209, "highest_NQR_line_MHz": 34.9}, "Co": {"Vzz_1e21_V_per_m2": 9.93, "asymmetry": 0.0, "isotope": "59Co", "quadrupole_coupling_size_MHz": 101, "highest_NQR_line_MHz": 21.6}, "F": {"Vzz_1e21_V_per_m2": -5.98, "asymmetry": 0.38}}}, "ground_state": {"method": "r²SCAN+U", "program": "dft", "energy_above_hull_meV_per_atom": 97, "magnetic_order": "antiferromagnetic", "kind_of_order_is_decided_in_this_method": false}, "notes_on_the_results": {"notes": ["By Löwdin's projections, Bi's p orbital along the axis of Vzz holds 0.37 electrons, and the two across it 0.43 each on average. These counts move charge from anions to cations, so they compare only between sites with like neighbours, and to about 0.03 electron. In our tests an imbalance of under 0.2 electron followed the gradient poorly.", "The remaining notes are on the crystal's structure and ground state.", "The magnetic order is undecided, since the lowest states are too close to rank with confidence.", "The electrons with a U may settle in several states, and this is the lowest that a search found in this cell."]}, "run_times": {"this_property": ["r²SCAN+U single point with electric field gradients (18 atoms, 196 k-points, spin-polarised, 800 eV cutoff): 66 s on 16 vCPUs (AMD EPYC).", "r²SCAN+U single point (18 atoms, 196 k-points, spin-polarised): 38 s on 16 vCPUs (AMD EPYC).", "Together these used 28 vCPU-minutes."]}}